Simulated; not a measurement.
{"formula": "La3Mg2Sb3O14", "space_group": "R-3m", "property": "Seebeck coefficient against doping and temperature", "of": {"carriers": "holes"}, "method": {"name": "Boltzmann equation at a constant relaxation time, on HSE06's bands with spin–orbit coupling, as our own script fitted them to its levels and r²SCAN's", "program": "The DFT code and BoltzTraP2 26.3.1", "known_error": "In our only tests with gaps over 1 eV in r²SCAN, on three oxides and TiCoSb, whose gaps reach 2.2 eV, it fell short of all 14 measured coefficients, typically by a third."}, "notes": ["BoltzTraP2 interpolated the bands from 70 k-points that symmetry leaves distinct, and misses further points near the edges by about 3 meV.", "Each mass is that of one parabolic band with as many holes and the same conductivity or Seebeck coefficient.", "The values without an axis are for grains of all orientations side by side.", "While one sign of carrier conducts, the coefficient depends on how the relaxation time changes with energy, and not on its length. The second set of values has scattering in proportion to the density of states, which in doped crystals missed measurements by more, nearly always falling short, and sometimes had the wrong sign.", "Doping only moves the Fermi level in the static crystal's bands, which is crude at 10²¹ per cm³. Phonon drag and polarons are left out, and whether the crystal can be so doped or so heated isn't calculated.", "The remaining notes are on the crystal's structure and ground state.", "The gap in r²SCAN is typically 20 to 30% too narrow, by our tests."], "caution": "Some of these results are doubtful; see the notes after them.", "structure": {"cell": {"a": 7.497, "c": 17.744}, "sites": [["La", "9d", 0.5, 0, 0.5], ["Mg", "3a", 0, 0, 0], ["Mg", "3b", 0, 0, 0.5], ["Sb", "9e", 0.5, 0, 0], ["O", "6c", 0, 0, 0.111], ["O", "18h", 0.1327, 0.8673, 0.687], ["O", "18h", 0.1422, 0.8578, 0.4413]], "relaxed_in": "r²SCAN", "starting_structure": "a calculated one from the Open Quantum Materials Database"}, "values": {"net_doping_per_cm3": [1e+18, 1e+19, 1e+20, 1e+21], "seebeck_coefficient_microvolt_per_K": {"300 K": [639, 442, 259, 137], "600 K": [781, 583, 387, 204], "900 K": [835, 636, 438, 244]}, "seebeck_coefficient_with_scattering_by_density_of_states_microvolt_per_K": {"300 K": [534, 336, 148, 22], "600 K": [664, 466, 270, 98], "900 K": [741, 542, 345, 157]}, "seebeck_coefficient_by_axis_microvolt_per_K": {"a": {"300 K": [636, 439, 255, 126], "600 K": [771, 573, 377, 195], "900 K": [827, 629, 431, 238]}, "c": {"300 K": [656, 460, 283, 187], "600 K": [820, 622, 426, 239], "900 K": [860, 661, 463, 266]}}, "conductivity_over_relaxation_time_1e18_per_ohm_m_s": {"300 K": [0.011, 0.11, 1.0, 7.7], "600 K": [0.0065, 0.065, 0.64, 5.7], "900 K": [0.0045, 0.045, 0.44, 4.1]}, "conductivity_over_relaxation_time_by_axis_1e18_per_ohm_m_s": {"a": {"300 K": [0.014, 0.14, 1.3, 9.6], "600 K": [0.0079, 0.079, 0.77, 6.7], "900 K": [0.0052, 0.052, 0.51, 4.7]}, "c": {"300 K": [0.0047, 0.046, 0.44, 3.9], "600 K": [0.0038, 0.038, 0.38, 3.7], "900 K": [0.003, 0.03, 0.3, 2.9]}}, "fermi_level_below_the_valence_band_top_eV": {"300 K": [-0.12, -0.06, 0.0, 0.09], "600 K": [-0.33, -0.21, -0.09, 0.04], "900 K": [-0.57, -0.39, -0.21, -0.03]}, "conductivity_mass_in_electron_masses": {"300 K": [2.6, 2.6, 2.8, 3.7], "600 K": [4.3, 4.3, 4.4, 5.0], "900 K": [6.3, 6.3, 6.4, 6.9]}, "seebeck_mass_in_electron_masses": {"300 K": [3.1, 3.1, 3.4, 5.4], "600 K": [4.6, 4.6, 4.7, 5.0], "900 K": [4.7, 4.7, 4.7, 4.7]}, "highest_power_factor_over_relaxation_time_1e10_W_per_m_K2_s": {"300 K": 14, "600 K": 24, "900 K": 25}, "doping_at_that_power_factor_per_cm3": {"300 K": 1e+21, "600 K": 1e+21, "900 K": 1e+21}, "seebeck_coefficient_at_that_power_factor_microvolt_per_K": {"300 K": 137, "600 K": 204, "900 K": 244}, "gap_of_these_bands_eV": 4.57}, "ground_state": {"method": "r²SCAN", "program": "dft", "energy_above_hull_meV_per_atom": 7, "magnetic_order": "none"}, "notes_on_the_results": {"notes": ["The bands are r²SCAN's, corrected by a fit to HSE06's own levels at 34 k-points. Near the edges the fit misses a point that is left out of it by about 6 meV, on average.", "The bands have a gap of 4.57 eV, against a gap of 3.60 eV in r²SCAN with spin–orbit coupling. HSE06 places f bands only roughly, so these results would be unreliable if the narrow f bands of La lay near a band edge, which this calculation doesn't tell.", "Within 0.3 eV of their top, the valence bands have maxima at Γ (one valley), at Γ (one valley, 0.08 eV lower), at Γ (one valley, 0.09 eV lower), at Γ (one valley, 0.11 eV lower) and further off at other points. Valleys with a barrier of under 15 meV between them count as one.", "The highest power factor is sought among the dopings of 10¹⁷ to 10²¹ per cm³ that give the coefficient the carriers' own sign, and leave the Fermi level within 0.5 eV of the gap. At 300, 600 and 900 K it is still rising at one of those limits.", "The remaining notes are on the crystal's structure and ground state.", "The crystal lies 7 meV per atom above another structure of this formula, one from our own calculations in space group Cm."]}, "run_times": {"this_property": ["r²SCAN+SOC single point with band energies, 5 runs (22 atoms, 50 k-points): from 11 s (bands at 19 k-points) to 42 s (bands at 60 k-points) on 16 vCPUs, summing to 95 s.", "Gaussian-process model of a hybrid's correction to the bands, 3 runs: 1 to 2 s each on 4 vCPUs (AMD EPYC), summing to 5 s.", "HSE06+SOC single point with band energies, 3 runs (22 atoms, 16 k-points, light settings): from 1.9 min (bands at 9 k-points) to 3.9 min (bands at 12 k-points) on 32 vCPUs (Intel Xeon), summing to 8.4 min.", "BoltzTraP2, band interpolation and Boltzmann transport (22 atoms, 19 bands, 70 irreducible k-points): 7 s on 4 vCPUs (AMD EPYC).", "BoltzTraP2, band interpolation and search for valleys (22 atoms, 19 bands, 70 irreducible k-points): 3 s on 4 vCPUs (AMD EPYC).", "Together these used 4.9 vCPU-hours."]}}